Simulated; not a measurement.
{"formula": "CaCuScTe3", "space_group": "Pnma", "property": "orbital make-up of the electronic states", "method": {"name": "r²SCAN+rVV10, with Löwdin's projections of the states", "program": "our DFT code", "known_error": "In our tests on 61 crystals, our DFT code and VASP agreed within 0.05 eV on a centre and 1 point on a share nine times in ten, but another choice of orbitals often changes a share by 10 to 60% of itself, and typically moves a centre by 0.1 eV, or by 0.3 for an early metal's d and 0.7 for a metal's p."}, "notes": ["Our DFT code projects the states on free atoms' orbitals, made orthogonal by Löwdin's method, and our own script averages over energy, so counts and shares are approximate.", "A shell's centre is the mean energy of the middle 80% of its filled states, over all its element's atoms, and its marks are the means around their 10% and 90% points. Its count includes its share of the bonds, so a formally empty shell has one too.", "Energies are from the valence-band top, and states are counted down to −12 eV, or −17 for Sc 3d, Te 5s and Te 5p. A shell may have gaps between its marks, so its centre is a mean and needn't be a level. Weight in a distant band can pull a mark far out, and the centre too.", "The shares of the highest filled and the lowest empty state are means over any states that are degenerate with them. Those within 0.3 eV can differ, since a flatter band nearby can outweigh that state.", "The rest of the states lies in shells that aren't named, such as most elements' outer s, or in no orbital, as between the atoms. Most metals' empty p shells aren't projected on, so their neighbours' counts and shares take in part of that weight.", "The empty d shell of Ca is projected on for the shares, and not for the counts.", "The d shells of Ca and Sc are wide enough to take in part of the neighbours' states, so their weight in the filled states can be too high.", "These states are calculated without spin–orbit coupling, which would split Te 5p, and could mix or swap the make-up of the band edges.", "The remaining notes are on the crystal's structure and ground state.", "The ground state's band edges weren't searched for again with spin–orbit coupling, so its gap with that may be too wide. The ground state's two gaps alone don't show whether spin–orbit coupling has inverted the bands.", "r²SCAN+rVV10 puts Cu's and Ag's filled d levels too high, so such a compound's gap is typically 0.6 to 1.1 eV too narrow, and can close.", "With spin–orbit coupling a gap in r²SCAN+rVV10 is usually too narrow, unless the bands are inverted, so it needn't be nearer the real one than the gap without."], "values": {"filled_shells": {"Cu 3d": {"electrons_per_atom": 9.8, "centre_eV": -2.68, "lower_mark_eV": -3.8, "upper_mark_eV": -1.4}, "Sc 3d": {"electrons_per_atom": 1.7, "centre_eV": -2.75, "lower_mark_eV": null, "upper_mark_eV": -1.1}, "Te 5s": {"electrons_per_atom": 1.8, "centre_eV": -11.48, "lower_mark_eV": -12.1, "upper_mark_eV": -9.4}, "Te 5p": {"electrons_per_atom": 4.9, "centre_eV": -3.06, "lower_mark_eV": -4.9, "upper_mark_eV": -1.1}}, "shares_within_0.3_eV_of_the_valence_band_top_percent": {"Te 5p": 72, "Cu 3d": 18, "Sc 3d": 4, "Ca 3d": 3, "the rest": 2}, "shares_within_0.3_eV_of_the_conduction_band_bottom_percent": {"Sc 3d": 70, "Ca 3d": 14, "Te 5p": 7, "Cu 3d": 2, "Te 5s": 1, "the rest": 7}, "shares_of_the_highest_filled_state_percent": {"Te 5p": 79, "Cu 3d": 18, "Ca 3d": 1, "the rest": 1}, "shares_of_the_lowest_empty_state_percent": {"Sc 3d": 66, "Ca 3d": 17, "Te 5p": 5, "Cu 3d": 4, "Te 5s": 1, "the rest": 8}}, "structure": {"cell": {"a": 10.898, "b": 4.144, "c": 13.948}, "sites": [["Ca", "4c", 0.228, 0.25, 0.0105], ["Cu", "4c", 0.2598, 0.25, 0.7224], ["Sc", "4c", 0.478, 0.25, 0.2461], ["Te", "4c", 0.0776, 0.25, 0.6059], ["Te", "4c", 0.2322, 0.25, 0.3353], ["Te", "4c", 0.4553, 0.25, 0.6138]], "relaxed_in": "r²SCAN+rVV10", "starting_structure": "a calculated one from the Open Quantum Materials Database"}, "ground_state": {"method": "r²SCAN+rVV10", "program": "our DFT code", "energy_above_hull_meV_per_atom": 21, "magnetic_order": "none"}, "notes_on_the_results": {"notes": ["Part of Sc 3d lies far down, among the s bands, which pull its lower mark down to −7.4 eV, so that isn't given as a value."]}, "run_times": {"this_property": ["Our DFT code, r²SCAN+rVV10 single point with density of states, 2 runs (24 atoms, 63 k-points, 280-point k-mesh for the density of states): 63 s to 1.8 min each on 16 vCPUs.", "Of these, the runs added for the analysis of the shells (methods run: r²SCAN+rVV10) used 28 vCPU-minutes.", "Of these, the runs added for the analysis of the band edges (methods run: r²SCAN+rVV10) used 17 vCPU-minutes.", "A calculation may also rest on runs that weren't added for it."]}}